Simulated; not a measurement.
{"formula": "Ba4AsBr3", "space_group": "Cmmm", "property": "relaxed structure and formation energy", "method": {"name": "r²SCAN+rVV10", "program": "dft"}, "notes": ["A learned potential took the relaxation's first steps, and DFT finished it. No distortion of lower symmetry was looked for, except any that an order of spins or orbitals brings, so the crystal may be unstable against one.", "The hull is built from a list of measured and predicted phases of these elements, in the same method. Most of those were relaxed by a learned potential and then loosely by DFT, which in a few left the potential's cell as it was.", "The states at the Fermi level are averaged over about 0.1 eV.", "A label such as Ba1 counts that element's sites, in the structure's order.", "The formation energy is relative to bcc Ba, grey As and solid Br₂.", "Our list of phases has no other structure of this formula, so none was compared."], "structure": {"cell": {"a": 9.292, "b": 13.201, "c": 4.707}, "sites": [["Ba", "4g", 0.2662, 0, 0], ["Ba", "4j", 0, 0.2591, 0.5], ["As", "2c", 0.5, 0, 0.5], ["Br", "2d", 0, 0, 0.5], ["Br", "4e", 0.25, 0.25, 0]], "relaxed_in": "r²SCAN+rVV10", "before_relaxation": {"source": "a calculated one from the Alexandria database", "space_group": "Cmmm", "cell": {"a": 9.557, "b": 13.488, "c": 4.766}, "sites": [["Ba", "4g", 0.2707, 0, 0], ["Ba", "4j", 0, 0.2621, 0.5], ["As", "2c", 0.5, 0, 0.5], ["Br", "2d", 0, 0, 0.5], ["Br", "4e", 0.25, 0.25, 0]]}}, "values": {"formation_energy_eV_per_atom": -1.894, "energy_above_hull_meV_per_atom": 19, "cohesive_energy_eV_per_atom": 3.95, "band_gap_eV": 0.0, "states_at_fermi_level_per_eV_per_atom": 0.44, "unenhanced_sommerfeld_coefficient_mJ_per_K2_per_mol_of_atoms": 1.04, "density_g_per_cm3": 4.97, "volume_Å3_per_atom": 36.09, "magnetic_order": "none", "dimensions_of_bonding": 3, "is_polar": false, "nearest_neighbours_Å": {"Ba–As": 3.18, "Ba–Br": 3.3}, "neighbours": {"Ba1": "2 As at 3.20 Å and 4 Br (2 at 3.30 and 2 at 3.41 Å) [BaAs₂Br₄ octahedron, angles 87 to 95°]", "Ba2": "1 As at 3.18 Å and 5 Br (4 at 3.31 and 1 at 3.42 Å) [BaAsBr₅ octahedron]", "As": "6 Ba (2 at 3.18 and 4 at 3.20 Å)", "Br1": "6 Ba (4 at 3.41 and 2 at 3.42 Å)", "Br2": "6 Ba (2 at 3.30 and 4 at 3.31 Å)"}, "lowest_mixture_of_other_formulas": [{"formula": "Ba3AsBr2", "space_group": "C2/m", "share_of_atoms": 0.75, "formation_energy_eV_per_atom": -1.912, "structure_is_by_analogy": true}, {"formula": "BaBr2", "space_group": "Pnma", "share_of_atoms": 0.188, "formation_energy_eV_per_atom": -2.556, "structure_is_from": "the Materials Project"}, {"formula": "Ba", "share_of_atoms": 0.062}], "energy_above_that_mixture_meV_per_atom": 19}, "notes_on_the_results": {"notes": ["Through its 2 As and 4 Br, Ba1 shares edges with 12 Ba, and corners with 6 Ba (Ba–As/Br–Ba 180°). Through its 1 As and 5 Br, Ba2 shares edges with 12 Ba, and corners with 6 Ba (Ba–As/Br–Ba 180°).", "The relaxed crystal is itself among the listed phases, one from Alexandria.", "No moments survive from a start with parallel spins."], "on_the_method": {"known_error": "On compounds with a large volume per atom in our tests, it missed measured formation enthalpies by 0.06 eV per atom and volumes by 1.7% on average. Its competing phases and elements may have used any of our builds. Put on one zero, their energies agreed within 0.13 meV per atom in nine of ten, but about one magnetic run in fifty ended in another state."}}, "run_times": {"relaxation_and_ground_state": ["The learned potential PET-MAD, first guess at the structure, which DFT may not use (8 atoms): 18 s on 4 vCPUs (Intel Xeon).", "r²SCAN+rVV10 single point, 3 runs (8 atoms): from 12 s (32 k-points, spin-polarised) to 14 s (120 k-points, light settings) on 4 vCPUs (AMD EPYC), summing to 38 s.", "r²SCAN+rVV10 relaxation, 2 runs (8 atoms, 5 steps): 5 s (120 k-points) and 14 s (324 k-points) on 16 vCPUs.", "r²SCAN+rVV10 single point with band energies (8 atoms, 144 k-points, bands at 150 k-points): 10 s on 16 vCPUs (Intel Xeon).", "Together these used 11 vCPU-minutes."]}}